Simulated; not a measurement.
{"formula": "KNa3Au2Bi2", "space_group": "Pm", "property": "refractive index and optical absorption", "method": {"name": "r²SCAN with spin–orbit coupling, by independent particles, with the shift that would give HSE06's gap without the coupling, and without excitons, local fields or phonons", "program": "dft", "known_error": "In our tests it missed 15 measured gaps of compounds of Tl, Pb or Bi by 0.4 eV on average, mostly too low, and eight refractive indices were 4% too high."}, "notes": ["Each transition is smeared by 0.1 eV, which limits how well an onset is placed.", "The remaining notes are on the crystal's structure and ground state.", "The ground state's two gaps alone don't show whether spin–orbit coupling has inverted the bands.", "Without spin–orbit coupling, the gap in r²SCAN+rVV10 of a compound of Pb, Bi or Po can be far wider than the real one, as it is in PbTe and Bi₂Te₃.", "With spin–orbit coupling a gap in r²SCAN+rVV10 is usually too narrow, unless the bands are inverted, so it needn't be nearer the real one than the gap without."], "caution": "Some of these results are doubtful; see the notes after them.", "values": {"refractive_index_at_long_wavelengths": 4.0, "electronic_permittivity": 16.0, "refractive_index_at_589_nm": 3.36, "refractive_index_at_589_nm_by_polarisation": {"along b": 2.84, "nearly perpendicular to the bc plane": 3.54, "at 3° from c": 3.7}, "birefringence_at_long_wavelengths": 1.972, "birefringence_at_589_nm": 0.854, "abbe_number": null, "onset_of_direct_absorption_at_1_per_μm_eV": 0.72, "onset_above_band_gap_eV": 0.25, "onset_of_direct_absorption_at_10_per_μm_eV": 0.97, "direct_absorption_at_589_nm_per_μm": 45, "efficiency_of_an_ideal_solar_cell_0.5_μm_thick_by_direct_absorption_percent": 11.7}, "structure": {"cell": {"a": 5.933, "b": 5.928, "c": 6.576, "beta": 103.38}, "sites": [["K", "1a", 0, 0, 0], ["Na", "1a", 0.3826, 0, 0.6667], ["Na", "1b", 0.0639, 0.5, 0.3009], ["Na", "1b", 0.6841, 0.5, 0.6203], ["Au", "2c", 0.5425, 0.2527, 0.1533], ["Bi", "1a", 0.8249, 0, 0.4637], ["Bi", "1b", 0.2512, 0.5, 0.8425]], "relaxed_in": "r²SCAN+rVV10", "starting_structure": "a calculated one from the Open Quantum Materials Database"}, "ground_state": {"method": "r²SCAN+rVV10", "program": "dft", "energy_above_hull_meV_per_atom": 18, "magnetic_order": "none"}, "notes_on_the_results": {"notes": ["Every transition is moved up by 0.11 eV, which without the coupling would make the least direct gap 0.95 eV, as in HSE06. The coupling narrows r²SCAN's least direct gap by 0.23 eV, to 0.61 eV, which the shift makes 0.72 eV. It narrows r²SCAN's band gap by 0.24 eV, and the same change turns the 0.71 eV in HSE06 into 0.47 eV.", "Some polarisation reaches 1 per μm at 0.72 eV, and at 1.06 eV all of them do, a spread of 0.33 eV. The first polarisation lies along b and the last perpendicular to the bc plane, 90° apart.", "Up to 8 eV, the mean ε₂, smoothed by 0.1 eV, has a peak of 16 at 1.8 eV.", "Light of 589 nm lies above the direct gap, so the index there is the real part of a complex one, which we haven't tested and which can change fast with the wavelength. The mean index doesn't rise from 656 nm to 486, where it is 3.60 and 2.93, so it has no Abbe number.", "Sunlight (AM1.5G) offers 66.8 mA/cm² above the band gap of 0.47 eV, of which a film 500 nm thick on a mirror, with no reflection at its front, absorbs 59.0 by direct transitions. With only the radiative loss of a perfect absorber with that gap, a film's efficiency would be 11.7%.", "Without the coupling, by the same functional and shift, absorption would reach 1 per μm at 0.98 eV, which is 0.27 eV above its band gap of 0.71 eV; the spread between polarisations would be 0.25 eV; at 589 nm the absorption would be 52 per μm and the index 3.39; a film's efficiency would be 19.5%.", "The coupling could be strong enough here to have inverted the bands, which this crystal's symmetry wouldn't show. If it has, this isn't an ordinary insulator's spectrum."]}, "run_times": {"this_property": ["r²SCAN single point, 2 runs (8 atoms): 16 s (40 k-points) and 26 s (168 k-points) on 4 vCPUs (Intel Xeon).", "r²SCAN single point with band energies (8 atoms, 120 k-points, bands at 172 k-points): 18 s on 16 vCPUs (Intel Xeon).", "r²SCAN single point with band energies, 2 runs (8 atoms, 120 k-points): 22 s (bands at 10 k-points) and 32 s (bands at 47 k-points) on 4 vCPUs (Intel Xeon).", "HSE06 single point with band energies (8 atoms, 80 k-points, bands at 6 k-points): 44 s on 16 vCPUs (Intel Xeon).", "r²SCAN+SOC single point with band energies (8 atoms, 72 k-points, with a search for the band edges over many further k-points): 20 s on 16 vCPUs (Intel Xeon).", "r²SCAN+SOC ground state and band symmetries (8 atoms, 144 k-points): 1.9 min on 16 vCPUs (Intel Xeon).", "r²SCAN+SOC single point with independent-particle optics (8 atoms, 200 k-points, 1,600-point k-mesh for the optics, 186 bands): 9.8 min on 16 vCPUs (Intel Xeon).", "r²SCAN single point with independent-particle optics (8 atoms, 200 k-points, 1,600-point k-mesh for the optics, 93 bands): 93 s on 16 vCPUs (Intel Xeon).", "r²SCAN single point with independent-particle optics (8 atoms, 150 k-points, 75-point k-mesh for the optics, 93 bands, k·p interpolation between the k-points): 2.4 min on 4 vCPUs (Intel Xeon).", "Together these used 4.2 vCPU-hours."]}}